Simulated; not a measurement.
{"formula": "ZnInGaTe4", "space_group": "I-4", "property": "lattice thermal conductivity", "of": {"temperature_K": 300}, "method": {"name": "the phonons' Boltzmann equation with three-phonon, four-phonon and isotope scattering, and wave-like tunnelling between branches, on forces from r²SCAN+rVV10", "program": "The DFT code, phono3py 4.13 and FourPhonon 1.3, with our own scripts for the force constants", "known_error": "In our test of r²SCAN near 300 K on 44 crystals that are bonded in three dimensions, it lay typically 13% above single crystals' measured values and 50% above polycrystals', and one in ten was off by a factor of 2."}, "notes": ["In and Ga are ordered here on sites with like surroundings, over which a real sample may mix them at random. The conductivity is the ordered model's. Scattering by disorder is left out, so the disordered alloy's may be several times lower, above all where it mixes unlike masses.", "The conductivity is a mean over directions, for the perfect lattice as it is at 0 K, whether or not that survives to this temperature.", "The force constants were fitted to the forces in 206 randomly displaced supercells, with Born charges found by perturbation theory with r²SCAN.", "The strongest bonds set the cubic forces' share, which says little of a loosely held atom.", "The carriers' medians are weighted by the heat that each mode carries, and that of the free path needn't be the product of the other two. These medians follow whichever modes still carry the heat, so more scattering can raise them.", "Branches are counted from the lowest at each wavevector.", "The phonons' mesh has 1,694 wavevectors, and a listed mode's share of the heat is that of all its equivalent wavevectors together. The modes nearest Γ also stand for the longer waves that the mesh misses, so their shares, and those of the lowest frequencies, depend on the mesh.", "Tunnelling between branches is in the conductivity, and is left out of the shares of the heat and of the medians.", "The grains' walls are taken to scatter every phonon. The values by axis within one grain include tunnelling.", "Wavevectors q are in the reciprocal axes of the conventional cell.", "The values leave out spin–orbit coupling.", "The remaining notes are on the crystal's structure and ground state.", "The gap in r²SCAN+rVV10 is typically 20 to 30% too narrow, by our tests.", "With spin–orbit coupling a gap in r²SCAN+rVV10 is usually too narrow, so it needn't be nearer the real one than the gap without."], "values": {"conductivity_W_per_m_K": 4.2, "conductivity_by_axis_W_per_m_K": {"a": 4.0, "b": 4.0, "c": 4.6}, "isotopically_pure_conductivity_W_per_m_K": 4.3, "conductivity_in_100_nm_grains_W_per_m_K": 2.3, "conductivity_by_axis_within_one_100_nm_grain_W_per_m_K": {"a": 2.1, "b": 2.1, "c": 2.5}, "frequency_below_which_heat_is_carried_in_100_nm_grains_cm-1": {"50%": 36, "90%": 66}, "percent_of_heat_by_the_lowest_three_branches_in_100_nm_grains": 74, "lattice_thermal_diffusivity_mm2_per_s": 3.4, "isochoric_heat_capacity_MJ_per_m3_K": 1.25, "heat_carriers": {"median_free_path_nm": 85, "median_speed_km_per_s": 1.6, "median_lifetime_ps": 49, "percent_of_heat_capacity_that_carries_half_the_heat": 1.2}, "frequency_below_which_heat_is_carried_cm-1": {"50%": 29, "90%": 58}, "percent_of_heat_by_frequency_cm-1": {"0 to 10": 6, "10 to 20": 20, "20 to 30": 26, "30 to 40": 24, "40 to 50": 9, "50 to 60": 5, "60 to 70": 5, "over 70": 4}, "percent_of_heat_by_branch": {"1": 33, "2": 29, "3": 23, "4": 3, "5": 2, "6": 3, "7 to 21": 7}, "modes_that_carry_the_most_heat": [{"branch": 3, "at": "q = (1/11, 0, 0)", "equivalent_wavevectors": 4, "frequency_cm-1": 15, "speed_km_per_s": 2.9, "lifetime_ps": 170, "percent_of_heat": 3.0}, {"branch": 3, "at": "q = (1/11, 0, 1/7)", "equivalent_wavevectors": 8, "frequency_cm-1": 21, "speed_km_per_s": 3.2, "lifetime_ps": 84, "percent_of_heat": 2.9}, {"branch": 1, "at": "q = (1/11, 0, 1/7)", "equivalent_wavevectors": 8, "frequency_cm-1": 9, "speed_km_per_s": 1.5, "lifetime_ps": 310, "percent_of_heat": 2.2}, {"branch": 1, "at": "q = (1/11, 0, 0)", "equivalent_wavevectors": 4, "frequency_cm-1": 10, "speed_km_per_s": 2.0, "lifetime_ps": 260, "percent_of_heat": 2.1}, {"branch": 2, "at": "q = (1/11, 0, 0)", "equivalent_wavevectors": 4, "frequency_cm-1": 11, "speed_km_per_s": 2.1, "lifetime_ps": 210, "percent_of_heat": 2.0}, {"branch": 2, "at": "q = (1/11, 0, 1/7)", "equivalent_wavevectors": 8, "frequency_cm-1": 14, "speed_km_per_s": 2.1, "lifetime_ps": 110, "percent_of_heat": 1.6}, {"branch": 3, "at": "q = (1/11, 1/11, 1/7)", "equivalent_wavevectors": 8, "frequency_cm-1": 28, "speed_km_per_s": 3.2, "lifetime_ps": 53, "percent_of_heat": 1.6}, {"branch": 3, "at": "q = (0, 0, 1/7)", "equivalent_wavevectors": 2, "frequency_cm-1": 12, "speed_km_per_s": 3.0, "lifetime_ps": 210, "percent_of_heat": 1.5}], "heat_capacity_weighted_anharmonic_linewidth_percent_of_frequency": 0.97, "cubic_forces_at_classical_thermal_displacements_percent_of_harmonic": 19, "four_phonon_percent_of_heat_carrying_phonons_scattering": 9, "tunnelling_percent_of_conductivity": 1}, "structure": {"cell": {"a": 6.135, "c": 11.895}, "sites": [["Zn", "2a", 0, 0, 0], ["In", "2b", 0, 0, 0.5], ["Ga", "2c", 0, 0.5, 0.25], ["Te", "8g", 0.227, 0.2507, 0.8619]], "relaxed_in": "r²SCAN+rVV10", "starting_structure": "a calculated one from the Open Quantum Materials Database"}, "ground_state": {"method": "r²SCAN+rVV10", "program": "dft", "energy_above_hull_meV_per_atom": 4, "magnetic_order": "none"}, "notes_on_the_results": {"notes": ["The conductivity would be 10% higher without four-phonon scattering, and 1% lower in the relaxation-time approximation.", "Our own correction for the longest sound waves, which phono3py's mesh samples poorly, gives 9% of the conductivity.", "By the fitted force constants, the lowest optical mode at Γ is 56 cm⁻¹, moving the atoms mostly perpendicular to c, with 67% of its kinetic energy on Te and 19% on In; and the lowest mode of the waves that double the cell, at q = (1/2, 1/2, 0), is 31 cm⁻¹, with 64% of its kinetic energy on Te, 16% on In and 12% on Ga. Under 40 cm⁻¹ the fit can be off by tens of cm⁻¹, and can hide a weak instability. A mode can be low because its atoms are heavy, so these shares needn't show which atom is held most loosely.", "A separate calculation of its harmonic spectrum, by frozen waves, found no imaginary mode at its own wavevectors."]}, "run_times": {"this_property": ["Drawing of randomly displaced supercells: 1 s on 4 vCPUs (Intel Xeon).", "r²SCAN+rVV10 single point, 156 runs: from 7 s (35 atoms, 6 k-points) to 23 s (28 atoms, 12 k-points) on 16 vCPUs, summing to 29 min.", "r²SCAN+rVV10 single point, 54 runs (21 atoms): from 17 s (9 k-points) to 26 s (12 k-points) on 4 vCPUs (AMD EPYC), summing to 19 min.", "r²SCAN DFPT permittivity and Born charges with their ground state (7 atoms, 5×5×5 k-mesh, further k-points of its own for the field's response): 39 s on 16 vCPUs (AMD EPYC).", "phono3py and FourPhonon, phonon Boltzmann transport with three-phonon scattering and randomly sampled four-phonon processes, after a fit of force constants to given forces (7 atoms, 1,694 three-phonon q-points): 5.0 min on 16 vCPUs (AMD EPYC).", "Together these used 11 vCPU-hours."]}}